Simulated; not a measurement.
{"step": "SiHCl3* → SiCl3* + H*", "covered_by": "CH2CHCH2*, 3 in the cell, or 2.9 a nm²", "face": "δ-Ni₂Si(100)", "about": "Part of a network of reactions for the thermal atomic layer deposition of Ni2Si on itself. The slab was cut from the crystal at rev-vdW-DF2's lattice (a = 5.016, b = 3.715, c = 7.040 Å), and is 6.9 Å thick, with its lowest 44% of atoms held and Ni outermost. In rev-vdW-DF2 it had the lowest surface energy, by only 1 to 3%, of 57 endings of 9 low-index faces that aren't polar, each in its smallest cell, at chemical potentials midway between those of the film's equilibria with its two neighbouring solids. In rev-vdW-DF2's tests of this slab with Cl, CO and an adatom, a finer k-mesh than the energies' moved an energy of adsorption by up to 0.007 eV (0.5%), a wider cell (where the site was the same) by 0.009 eV (0.7%), and more held layers by 0.07 eV (5.0%), where the percentages are of those energies' mean size. The film is taken to be this form of the crystal, though it may grow in another, or be amorphous.", "method": "Plane-wave PAW DFT in our DFT code. rev-vdW-DF2 made the structures and vibrations, from starts that learned potentials proposed, and r²SCAN+rVV10, optB88-vdW and RPBE are single points on those structures. optB88-vdW is close kin to rev-vdW-DF2, so their agreement shows little. RPBE has no dispersion, so it binds large fragments too weakly, to the slab and to each other. A star marks what is adsorbed. Energies are electronic, with no zero-point energy unless they say so. PET-MAD ran with D3 dispersion. The slab is Ni48Si24, with its lowest 32 atoms held, in a cell of 1.05 nm² by 22.5 Å, with a dipole correction. Its k-mesh is 2×2 shifted for structures and 3×3 for energies, which are extrapolated from a Gaussian smearing of 0.2 eV. Each energy had a search for lower electronic states. rev-vdW-DF2's also tested for a magnet, and the other methods have spin only where it found one. In a bond or a structure the slab's atoms are marked (s) and the layer's (l), and z is from the slab's highest atom under the layer alone. Atoms count as bonded within 1.22 times the sum of their covalent radii plus 0.1 Å, and hollows of different stacking aren't told apart. Wavenumbers are with the slab held still, so by the reduced mass the stretch of a bond to one of its atoms is too low, by up to about half where that atom is much the lighter. The layer is held still too, so the stretch of a heavy atom's bond to one of its light atoms can be several times too low. The layer's copies are spectators, and whatever the equation names is added to them. Every structure has that same count, which stay whole on the slab but are arranged anew, and its energy is taken against the layer alone, as its own search arranged it, which needn't be the lowest way. What is added can squeeze the spectators into the rest of a small cell, which can cost more than on a wide face at this coverage. Only a metal atom that is added, bare or in a complex, may bond to spectators, and not if one of its ligands is their like. Any other bond to one counts as another species, and so as another step. Whether such a layer would form, or last at a process's temperature, isn't tested here. Each reactant and product is at its lowest found, in a cell of its own with the whole layer. But SiHCl3* was sought by landing the free molecule, so a lower form may lie behind a barrier. A path may pass through such a form, and the values still count from the given one.", "the_layer_alone_in_rev-vdW-DF2": {"copies_by_their_bonds": {"C to 1 Ni (×3)": 3}}, "search": "The learned potential PET-MAD began 18 scans and 40 guesses with the bonds half made, tried tops in 96 further arrangements of the spectators, and refined the lowest. DFT tried 3 of its lowest paths, and a lower one may exist. Moves between sites, of the spectators too, are taken to be faster than the step.", "known_errors": ["Against 15 barriers of small molecules on Ru, Rh, Ir and NiAl, derived from measurements (three are those of functionals that match molecular beams, one of them RPBE), the mean absolute error was 0.41 eV (46% of the mean size) in rev-vdW-DF2, 0.50 (55%) in r²SCAN+rVV10, 0.35 (39%) in optB88-vdW and 0.16 (18%) in RPBE. On average rev-vdW-DF2 put the 7 from the gas 0.56 eV (77%) too low, the 5 splittings on the surface 0.29 eV (31%) too low and the 3 recombinations 0.28 eV (22%) too high. In rev-vdW-DF2, 29 differences between them of over 0.2 eV (0.87 on average) were 58% off, and 86% had the right sign. So rev-vdW-DF2 missed our pass mark (0.2 eV and 25%, with differences under 50% off and 85% right in sign). RPBE met it. Trends between faces are barely tested. No measured case had a halogen, a precursor or a large ligand, or was on Mo or a silicide.", "That check is of clean faces. Among spectators only two values were checked, water's binding among O on Ru and CO's barrier to burning among O on Rh (with 0.44 of a layer, against the measured 0.5), and the mean absolute error was 0.18 eV (20% of the mean size) in rev-vdW-DF2, 0.33 (37%) in r²SCAN+rVV10, 0.18 (21%) in optB88-vdW and 0.27 (30%) in RPBE. These are too few for a pass.", "A lower arrangement may exist. A fragment that is no step's reactant has seldom had such a start.", "Of 161 random states and tops on covered faces, a search twice as long from another seed found one lower by over 0.1 eV for 29 (18%), by 1.12 eV at most, and only a higher one for 25. It found one for 1 of the 2 that had none.", "In 14 random cases with no spin in the narrower cells, VASP's r²SCAN+rVV10 gave the saddles' heights over their two ends within 0.008 eV of this program's on average (1.0% of their mean size), and 0.04 eV at worst."], "outcome": "The top is a saddle that was converged on DFT's forces, with a negative curvature along its mode. DFT relaxations from its two sides gave the structures before and after it. Those could stop at 0.05 eV/Å, so either may be a shelf and no true minimum. The Si–H distance is already 1.94 Å in the minimum before this saddle, which is past what counts as a bond. ", "entrance": "PET-MAD pressed the molecule through the layer onto the slab and lifted it off in several ways, and DFT relaxed only the highest point of the lowest one or two, with the height of its centre held and springs that keep its bonds from stretching far, which can raise it. A point whose layer then moved by over 0.8 Å is passed over, so the easiest way in may be lower. It lay 5.1 Å from the slab, and at -0.23 eV against the free molecule in rev-vdW-DF2. So no clear barrier over the gas was seen, but the potential may hide one further in. The layer moved by up to 0.3 Å in that relaxation, so a point further in may lie higher.", "in_rev-vdW-DF2": {"apart": {"SiHCl3*": "Cl to 1 Ni; Si to 1 Ni; H to 1 Ni", "H*": "H to 2 Ni"}, "along_the_path": {"before": {"eV_against_the_top_on_the_structures_mesh": -0.03, "parting_Si2–H3_Å": 1.94, "bonded": "Cl to 1 Ni; Si to 1 Ni; H to 1 Ni"}, "top": {"eV_against_the_top_on_the_structures_mesh": 0.0, "parting_Si2–H3_Å": 2.38, "bonded": "Cl to 1 Ni; Si to 1 Ni; H to 1 Ni"}, "after": {"eV_against_the_top_on_the_structures_mesh": -0.08, "parting_Si2–H3_Å": 2.87, "bonded": "Cl to 1 Ni; Si to 1 Ni; H to 2 Ni"}}, "at_the_top": {"bonds_to_the_slab_Å": {"Cl1–Ni(s)": [2.35], "Si2–Ni(s)": [2.15], "H3–Ni(s)": [1.5]}, "own_bonds_Å": {"Cl1–Si2": 2.22, "Si2–Cl4": 2.11, "Si2–Cl5": 2.11}, "bader_charge_e": -0.36, "bader_charges_e": {"Cl1": -0.67, "Si2": 1.93, "H3": -0.14, "Cl4": -0.74, "Cl5": -0.74}, "work_function_eV": {"the_layer_alone": 4.24, "with_it": 4.72}, "wavenumbers_cm-1": "272i 42 66 87 116 119 155 186 187 255 340 364 472 484 1793", "to_the_nearest_spectators_Å": ["Cl1–H(l) 2.40", "Cl1–H(l) 2.71", "Cl4–H(l) 2.84"], "structure_Å": "Cl1 0.00 0.00 2.11; Si2 1.86 -1.20 1.89; H3 3.35 -2.60 0.66; Cl4 1.37 -2.78 3.20; Cl5 3.17 -0.03 3.06; Ni(s) -0.26 0.87 -0.06; Ni(s) 2.46 -1.67 -0.12; H(l) 1.17 2.10 2.13; H(l) -2.61 -0.46 1.58; H(l) -0.03 -4.92 1.96"}}, "notes": ["Where a top lies below the reactants or the products, the barrier is only the rise to the higher of those.", "In RPBE the reactant lies above the free molecule at this structure, so barriers and rates from that state mean little there."], "doubts": ["Some of these results are doubtful; see the notes after them."], "notes_on_the_results": {"doubts": ["SiHCl3* has a pose 0.34 eV lower in rev-vdW-DF2 that counts as broken, though its Si–H distance is only 1.92 Å, so its energy depends on where a bond is taken to end.", "In rev-vdW-DF2 3 of 5 starts of SiHCl3* didn't stay as they were. The lowest of those became SiCl3* + H*, 0.34 eV below the given state, which may be short-lived.", "In rev-vdW-DF2 3 of 5 starts of SiHCl3* on the clean face didn't stay as they were. The lowest of those became SiCl3* + H*, 0.17 eV below the given state, which may be short-lived.", "On PET-MAD 28 of 112 starts of SiHCl3* on the clean face broke up, so it may split as it lands. Its state is only the lowest that stayed whole."]}, "run_times": ["a search for a fragment's layers with the learned potential PET-MAD (152 atoms): 7,235 s on 16 vCPUs (AMD EPYC).", "anneals by molecular dynamics, and relaxations with a learned potential, and not DFT (96 atoms): 108 s on one shared H100.", "relaxations with a learned potential, and not DFT (96 atoms): 2 s on one shared H100.", "rev-vdW-DF2 relaxation of a slab in our DFT code, 5 runs (96 atoms): 123 to 288 s each on 16 vCPUs (AMD EPYC).", "rev-vdW-DF2 single point on a slab in our DFT code, with a search for lower electronic states, 4 runs (96 to 101 atoms): 37 to 456 s each on 16 vCPUs (AMD EPYC, Intel Xeon).", "a search for a fragment's poses with the learned potential PET-MAD (77 atoms): 508 s on 16 vCPUs (AMD EPYC).", "a search for a step's saddles with the learned potential PET-MAD, 2 runs (77 to 101 atoms): 777 to 1,875 s each on 16 vCPUs (AMD EPYC, Intel Xeon).", "a search for a fragment's poses among spectators with the learned potential PET-MAD (101 atoms): 1,062 s on 16 vCPUs (Intel Xeon).", "rev-vdW-DF2 search for a saddle and its ends in our DFT code, with the learned potential PET-MAD choosing the steps, 4 runs (101 atoms): 131 to 641 s each on 16 vCPUs (AMD EPYC, Intel Xeon).", "r²SCAN+rVV10 single point on a slab in our DFT code, with a search for lower electronic states, 2 runs (96 to 101 atoms): 144 to 152 s each on 16 vCPUs (AMD EPYC).", "optB88-vdW single point on a slab in our DFT code, with a search for lower electronic states, 2 runs (96 to 101 atoms): 81 to 111 s each on 16 vCPUs (AMD EPYC, Intel Xeon).", "RPBE single point on a slab in our DFT code, with a search for lower electronic states, 2 runs (96 to 101 atoms): 49 to 58 s each on 16 vCPUs (AMD EPYC, Intel Xeon).", "rev-vdW-DF2 force constants of an adsorbate by finite differences in our DFT code (101 atoms): 1,207 s on 16 vCPUs (Intel Xeon)."]}